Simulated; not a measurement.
{"formula": "CaAuAl", "space_group": "Pnma", "property": "Raman spectrum", "method": {"name": "harmonic modes at Γ, from force constants by perturbation theory in r²SCAN", "program": "The DFT code, with our own scripts for the modes and their symmetries", "known_error": "In our tests on 8 metals, half of 23 measured Raman lines were met within 2.1%, but three were 13 to 15% off."}, "notes": ["The lines' areas aren't calculated.", "The k-points can move a metal's low modes far: in our tests a denser mesh raised one by half in one metal, and made a large imaginary one real in another.", "The values leave out spin–orbit coupling."], "caution": "Some of these results are doubtful; see the notes after them.", "structure": {"cell": {"a": 7.286, "b": 4.511, "c": 7.758}, "sites": [["Ca", "4c", 0.0164, 0.25, 0.1808], ["Au", "4c", 0.2909, 0.25, 0.8839], ["Al", "4c", 0.1513, 0.25, 0.5662]], "relaxed_in": "r²SCAN", "starting_structure": "a calculated one from the Materials Project"}, "values": {"lines_allowed_by_symmetry": 18, "strongest_line_cm-1": null, "strongest_line_percent_of_area": null, "strongest_line_efficiency_1e-9_per_cm_per_sr": null, "total_efficiency_1e-9_per_cm_per_sr": null, "lines": [{"frequency_cm-1": 46, "symmetry": "Ag", "kinetic_energy_and_motion": "Au 89%"}, {"frequency_cm-1": 65, "symmetry": "B3g", "kinetic_energy_and_motion": "Au 95%"}, {"frequency_cm-1": 75, "symmetry": "B1g", "kinetic_energy_and_motion": "Au 97%"}, {"frequency_cm-1": 77, "symmetry": "Ag", "kinetic_energy_and_motion": "Au 97%"}, {"frequency_cm-1": 83, "symmetry": "B2g", "kinetic_energy_and_motion": "Au 98%"}, {"frequency_cm-1": 94, "symmetry": "B2g", "kinetic_energy_and_motion": "Au 98%"}, {"frequency_cm-1": 141, "symmetry": "Ag", "kinetic_energy_and_motion": "Ca 95%"}, {"frequency_cm-1": 161, "symmetry": "B1g", "kinetic_energy_and_motion": "Ca 74%, Al 26%"}, {"frequency_cm-1": 167, "symmetry": "B2g", "kinetic_energy_and_motion": "Ca 80%, Al 18%"}, {"frequency_cm-1": 174, "symmetry": "Ag", "kinetic_energy_and_motion": "Ca 64%, Al 31%"}, {"frequency_cm-1": 180, "symmetry": "B3g", "kinetic_energy_and_motion": "Ca 84%, Al 16%"}, {"frequency_cm-1": 191, "symmetry": "B2g", "kinetic_energy_and_motion": "Ca 82%, Al 18%"}, {"frequency_cm-1": 229, "symmetry": "B3g", "kinetic_energy_and_motion": "Al 79%, Ca 16%"}, {"frequency_cm-1": 239, "symmetry": "B2g", "kinetic_energy_and_motion": "Al 86%"}, {"frequency_cm-1": 245, "symmetry": "Ag", "kinetic_energy_and_motion": "Al 89%"}, {"frequency_cm-1": 251, "symmetry": "Ag", "kinetic_energy_and_motion": "Al 69%, Ca 28%"}, {"frequency_cm-1": 257, "symmetry": "B1g", "kinetic_energy_and_motion": "Al 73%, Ca 25%"}, {"frequency_cm-1": 277, "symmetry": "B2g", "kinetic_energy_and_motion": "Al 77%, Ca 23%"}], "optical_modes_by_where_symmetry_allows_them": {"Raman": "6Ag + 3B1g + 6B2g + 3B3g", "infrared": "5B1u + 2B2u + 5B3u", "neither Raman nor infrared": "3Au"}}, "ground_state": {"method": "r²SCAN", "program": "dft", "energy_above_hull_meV_per_atom": 0, "magnetic_order": "none"}, "notes_on_the_results": {"notes": ["In r²SCAN the crystal has no gap, so any laser would be in resonance.", "A separate calculation of its harmonic spectrum, by frozen waves, found no imaginary mode at its own wavevectors."]}, "run_times": {"this_property": ["r²SCAN DFPT Γ-point phonons with their ground state (12 atoms, 350 k-points): 11 min on 16 vCPUs (AMD EPYC)."]}}